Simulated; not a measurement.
{"formula": "CuTeF6", "space_group": "Cc", "property": "magnetic ordering temperature, exchange couplings and magnons", "method": {"name": "r²SCAN+U (U = 3 eV on Cu) fit to collinear orders' energies, with a classical Monte Carlo", "program": "The DFT code and UppASD 6.0.2", "known_error": "Our tests had too few crystals with such spins to give its error."}, "notes": ["These values belong to the calculated collinear order, which may well not be the real one, and another order would have others.", "The couplings are from the energies of collinear orders, with the relaxed crystal held. 15 runs were made, in cells of up to 32 atoms. The k-meshes have 20 to 40 points.", "The Curie–Weiss temperature is much rougher than an ordering temperature, and can have the wrong sign where couplings compete.", "With the same couplings, quantum spins S would have mean-field and Curie–Weiss temperatures (S + 1)/S times as large as these classical ones.", "With a U the couplings and magnons may still be too strong. Classical spins order too low, which can hide that in the temperature.", "The values leave out spin–orbit coupling.", "The remaining notes are on the crystal's structure and ground state.", "In our tests on five chlorides and bromides, the gap in r²SCAN with a U was up to 1.5 eV too narrow. We have tested no fluoride, whose gap may be several eV too narrow.", "r²SCAN+U can choose the wrong magnetic order, or give one to a crystal that really has none.", "With a U, an order of the d orbitals can distort a crystal far more than it really does."], "caution": "Some of these results are doubtful; see the notes after them.", "values": {"neel_temperature_K": null}, "structure": {"cell": {"a": 4.811, "b": 9.146, "c": 10.685, "beta": 102.46}, "sites": [["Cu", "4a", 0, 0.055, 0], ["Te", "4a", 0.1581, 0.276, 0.7473], ["F", "4a", 0.0524, 0.2451, 0.3165], ["F", "4a", 0.1515, 0.0783, 0.8473], ["F", "4a", 0.2182, 0.4357, 0.9072], ["F", "4a", 0.2283, 0.1443, 0.617], ["F", "4a", 0.2625, 0.1881, 0.0818], ["F", "4a", 0.2891, 0.4323, 0.6419]], "relaxed_in": "r²SCAN+U (U = 3 eV on Cu)", "starting_structure": "a calculated one from the Alexandria database"}, "ground_state": {"method": "r²SCAN+U", "program": "dft", "energy_above_hull_meV_per_atom": 65, "magnetic_order": "antiferromagnetic"}, "notes_on_the_results": {"notes": ["Without a U, this fit gave KCuF₃ five times its measured temperature, so with spins on Cu none of the figures below is given as a value.", "They are fitted to E = −Σ J e·e over pairs of unit vectors, so a positive J favours parallel spins. There are 7 couplings, out to 7.3 Å, which take in those of longer bonds. Of the couplings, 1 is too small to tell from none, and taken as none. The fit misses the energies by 0.00 meV per spin, where those energies span 1.9 meV per spin. The spins are Cu 1.0 μB, by the orders' net moments.", "The chief couplings in meV, each with the first atom's number of such neighbours and how their spins lie: Cu–Cu −0.07 (2 at 4.81 Å, parallel), −0.18 (2 at 5.17 Å, parallel), −0.16 (2 at 5.44 Å, opposed), −0.62 (2 at 6.45 Å, opposed), −0.03 (2 at 6.45 Å, opposed), −0.16 (2 at 7.25 Å, opposed).", "All of one atom's couplings add up to: Cu +1.44 meV. In such a sum each counts as positive where it favours this order. In the model, parallel spins lie 1.9 meV per spin above this order, with the structure held.", "Cooled in UppASD, the model ends in a spiral or canted state, 0.12 meV per spin below this order. That gain is 14.0% of the cooled state's energy. In that state the Cu–Cu pairs at 5.17 Å that are parallel in this order have a mean cosine of −0.65, and the Cu–Cu pairs at 6.45 Å that are opposed in this order have a mean cosine of −0.12.", "In a classical Monte Carlo (UppASD) the cooled state orders at 3.5 K, against 6.4 K in mean field. That state isn't the collinear order that was calculated. The Curie–Weiss temperature is −9.4 K for these classical spins.", "The remaining notes are on the crystal's structure and ground state.", "The crystal's relaxation moved far from the starting structure.", "The crystal's relaxation began in space group P-31c with 16 atoms in the primitive cell, and didn't keep that symmetry."]}, "run_times": {"this_property": ["r²SCAN+U single point, 2 runs (16 atoms, 40 k-points, spin-polarised): 34 to 55 s each on 4 vCPUs (Intel Xeon).", "r²SCAN+U single point, 13 runs (32 atoms, spin-polarised): from 15 s to 42 s (both of those: 20 k-points) on 16 vCPUs, summing to 5.5 min.", "UppASD, classical Heisenberg Monte Carlo temperature scan with the model's ground state (2 spins and 12 couplings per cell, supercells of some thousands of spins): 1.7 min on 16 vCPUs (AMD EPYC).", "Together these used 2.0 vCPU-hours."]}}